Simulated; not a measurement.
{"formula": "OsSb2", "space_group": "Pnnm", "property": "relaxed structure and ground state", "method": {"name": "r²SCAN+D3", "program": "dft", "in_general": "The crystal is relaxed with density functional theory in a plane-wave PAW code, using r²SCAN+D3, with spin. That is r²SCAN, a meta-GGA functional, with the D3(BJ) correction for dispersion forces. DFT starts from a learned potential's guess (PET-MAD or PET-OMat) where that lies near the starting structure, and from the starting structure too where the guess goes far. A few collinear magnetic orders are tried wherever a moment survives, and the relaxation keeps the starting symmetry unless such an order lowers it. All this is at 0 K, for perfectly ordered crystals, without zero-point energy, spin–orbit coupling or a Hubbard U. D3 adds an attraction between pairs of atoms, whose strength goes by their elements and their numbers of neighbours. It is used with Becke–Johnson damping and without its three-body term. D4 has one, but its pair terms differ too, since they depend on charges and have other fitted numbers. In the binding between layers, chains or molecules, that difference outweighed the triples in about half of 38 crystals that we compared. For some elements the pairs' strength can change abruptly with the number of neighbours, which put steps of up to 75 meV per atom in the energies of their measured crystals as we scaled the cells. Such steps turned up with Cr, Mn, Fe, Co, Ni, Ge, Mo, Tc, Ru, Pd, In, Sn, W, Re, Tl and Pb, though seldom with some of them."}, "values": {"volume_Å3_per_atom": 21.36, "density_g_per_cm3": 11.24, "formation_energy_eV_per_atom": -0.085, "band_gap_eV": 0.51, "least_direct_gap_eV": 0.97, "magnetic_order": "none"}, "structure": {"cell": {"a": 5.946, "b": 6.695, "c": 3.22}, "sites": [["Os", "2a", 0, 0, 0], ["Sb", "4g", 0.1813, 0.3588, 0]], "relaxed_in": "r²SCAN+D3", "starting_structure": "a measured one from the Crystallography Open Database", "before_relaxation": {"space_group": "Pnnm", "cell": {"a": 5.938, "b": 6.696, "c": 3.204}, "sites": [["Os", "2a", 0, 0, 0], ["Sb", "4g", 0.1804, 0.3589, 0]]}}, "measured": ["Measured at 298 K: a = 5.938 Å, b = 6.696 Å and c = 3.204 Å (Bugaris et al., Inorganic Chemistry, 2014; COD 4340967). The relaxed volume is 0.6% larger. In the measured cell, the relaxed fractional coordinates put every atom within 0.01 Å of its measured place."], "notes_on_the_results": {"notes": ["Relaxed OsSb₂: space group Pnnm, 6 atoms in the primitive cell, 21.36 Å³ per atom, 11.24 g/cm³", "Neighbours: Os has 6 Sb (2 at 2.63 and 4 at 2.66 Å) and 2 Os at 3.22 Å. Sb has 3 Os (1 at 2.63 and 2 at 2.66 Å) and 3 Sb (1 at 2.87 and 2 at 3.22 Å).", "Formation energy: −0.085 eV per atom, from hcp Os (space group P6_3/mmc) and rhombohedral Sb (space group R-3m).", "Magnetism: no moments survive from a start with parallel spins.", "Band gap (r²SCAN+D3): 0.51 eV, indirect, from the zone-boundary point k = (0.5, 0.5, 0.5) to a point near k = (0, 0, 0.25). The least direct gap is 0.97 eV, at a point near k = (0, 0.23, 0.26). Here k is in the reciprocal axes of the conventional cell."]}, "run_times": {"this_calculation": ["r²SCAN+D3 single point, 3 runs (6 atoms): from 9 s (72 k-points, spin-polarised) to 12 s (320 k-points) on 4 vCPUs (Intel Xeon), summing to 33 s.", "r²SCAN+D3 relaxation (6 atoms, 144 k-points, 8 steps): 15 s on 4 vCPUs (Intel Xeon).", "r²SCAN+D3 single point with band energies, 3 runs (6 atoms, 168 k-points): from 7 s (bands at 10 k-points) to 15 s (bands at 167 k-points) on 4 vCPUs (Intel Xeon), summing to 30 s.", "s-dftd3, D3 dispersion energies at several volumes (6 atoms): 1 s on 4 vCPUs (AMD EPYC).", "Together these used 5.3 vCPU-minutes."]}}